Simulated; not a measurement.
{"formula": "Cu2SiSe3", "space_group": "Cmc2_1", "property": "piezoelectric response", "method": {"name": "r²SCAN, from the Berry phases and stresses of strained cells, the Born charges and the vibrations at Γ, at 0 K", "program": "dft", "known_error": "In our tests of r²SCAN on three crystals like wurtzite, d₃₃ was 2 to 20% from the measured one, and a soft crystal's coefficients, or those whose electrons' and atoms' parts largely cancel, can be much further off."}, "notes": ["The coefficients are the independent ones of one domain, in Voigt's notation, with x along a and y in the plane of a and b. e is for a held strain, and d for a free crystal.", "The remaining notes are on the crystal's structure and ground state.", "r²SCAN puts Cu's and Ag's filled d levels too high, so such a compound's gap is typically 0.6 to 1.1 eV too narrow, and can close."], "caution": "Some of these results are doubtful; see the notes after them.", "structure": {"cell": {"a": 11.557, "b": 6.717, "c": 6.399}, "sites": [["Cu", "8b", 0.1627, 0.1639, 0], ["Si", "4a", 0, 0.3303, 0.4717], ["Se", "4a", 0, 0.3391, 0.8485], ["Se", "8b", 0.1639, 0.1739, 0.3731]], "relaxed_in": "r²SCAN", "starting_structure": "a calculated one from the Open Quantum Materials Database"}, "values": {"largest_longitudinal_e_C_per_m2": 0.21, "largest_longitudinal_d_pC_per_N": 1.6, "largest_shear_d_pC_per_N": 3.0, "size_of_hydrostatic_d_pC_per_N": 1.2, "largest_longitudinal_g_mV_m_per_N": 14.0, "largest_thickness_coupling_k2_percent": 0.3, "largest_shear_thickness_coupling_k2_percent": 0.2, "largest_clamped_film_e31f_C_per_m2": 0.15, "largest_harvesting_figure_GPa": 0.2, "e_C_per_m2": {"e15": 0.02, "e24": 0.07, "e31": 0.02, "e32": -0.09, "e33": -0.21}, "d_pC_per_N": {"d15": 0.8, "d24": 3.0, "d31": 1.0, "d32": -0.6, "d33": -1.6}, "elastic_constants_GPa": {"C11": 118, "C12": 53.2, "C13": 41.0, "C22": 116, "C23": 42.1, "C33": 141, "C44": 24.6, "C55": 27.3, "C66": 30.5}}, "ground_state": {"method": "r²SCAN", "program": "dft", "energy_above_hull_meV_per_atom": 24, "magnetic_order": "none"}, "notes_on_the_results": {"notes": ["The longitudinal e is largest in size along c, at −0.21 C/m². Of that, −0.75 comes from the electrons with the atoms held, and +0.54 from the atoms' shifts.", "A plate's most nearly longitudinal thickness vibration has a coupling k² of up to 0.3%, with the plate's normal along c. Along it, the static permittivity with the cell held is 12.8, and the stiffness against stretching is 141 GPa. A shear thickness vibration's k² is up to 0.2%, with the normal along b. Its motion is along (x, y, z) = (0.00, 0.00, 1.00), with an e of 0.07 C/m² in size and a stiffness at zero field of 24.6 GPa. The static permittivity along that normal is 10.7.", "In a film that its substrate holds in the plane, the transverse coefficient e₃₁,f, which is the charge on its faces for a stretch in the plane, is up to 0.15 C/m² in size, with the film's normal along (x, y, z) = (0.00, 0.88, 0.48). With that normal, e₃₁,f is −0.15 C/m² for a stretch along (x, y, z) = (0.00, −0.48, 0.88), against +0.01 for one across that. Of the −0.15, −0.66 comes from the electrons with the atoms held, and +0.51 from the atoms' shifts. The harvesting figure e₃₁,f²/ε is up to 0.2 GPa, with the normal along (x, y, z) = (0.00, 0.88, 0.47), where the film's relative permittivity is 11.2.", "In size, the largest longitudinal d is 1.6 pC/N, along c. The largest voltage coefficient g of a plate with electrodes on its faces, which is d over the free crystal's permittivity, both along its normal, is 14.0 mV m/N, along c. The largest shear coefficient of any cut is 3.0 pC/N in size, with the field along b, and the shear in a plane that contains the field. The hydrostatic coefficient, which is the polarisation that an equal pressure on all sides gives, is 1.2 pC/N in size. For a field along the polar axis, in whichever sense gives the larger result, the least of the three principal strain coefficients is −1.0 pC/N.", "The electrons' and the atoms' parts largely cancel, so e and the figures that follow from it are rough."]}, "run_times": {"this_property": ["r²SCAN DFPT Γ-point phonons, permittivity and Born charges with their ground state (12 atoms, 96 k-points, 336-point k-mesh for the density and further k-points of its own for the field's response): 4.0 min on 16 vCPUs (AMD EPYC).", "r²SCAN single point with Berry-phase polarisation (12 atoms, 7×7×7 k-mesh): 3.1 min on 4 vCPUs (AMD EPYC).", "r²SCAN single point with Berry-phase polarisation, 6 runs (12 atoms, 7×7×7 k-mesh): 78 to 99 s each on 16 vCPUs (AMD EPYC), summing to 9.1 min.", "Together these used 3.7 vCPU-hours."]}}